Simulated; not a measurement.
{"formula": "SrCu2Ga5", "space_group": "Immm", "property": "optical response and colour of a metal", "method": {"name": "r²SCAN", "program": "dft", "known_error": "In our tests on 21 metals, its reflectance near 633 nm missed the measured one by 4 percentage points in the median, but by 19 to 28 in copper, TiN and AuAl₂, and in an earlier test by 38 in VN."}, "notes": ["The spectrum is that of independent particles, without local fields or spin–orbit coupling. The free electrons' damping isn't calculated, but taken as 0.1 eV. The transitions between bands are smeared by 0.1 eV, and their lifetimes, which would smooth peaks and dips, are left out.", "A reflectance is a flat surface's at normal incidence, and the colour is that of its mirror reflection in daylight. They and ε are means over polarisations. The film is free-standing and has that mean ε, and the sunlight is AM1.5G. The sphere is far smaller than the wavelength, and a value for a range is a mean over photon energy.", "r²SCAN puts the filled d bands of Cu too high, so any transitions from them begin too low, in a true metal by some tenths of an eV.", "The lowest plasmon is taken as the first energy at which ε₁ rises through zero with an ε₂ under 2, or under 5 if that zero is sharp. The strongest peak of energy loss can lie far higher. Over 8 eV ε₁ often grazes zero, so the plasmon can be many eV wide, and another zero could have counted. Its energy hasn't been tested against measurement."], "values": {"unscreened_plasma_energy_of_free_electrons_eV": 5.52, "least_unscreened_plasma_energy_over_polarisations_eV": 4.83, "polarisation_of_plasmon_and_onset": "along a", "lowest_plasmon_eV": 13.46, "interband_onset_eV": null, "reflectance_percent": {"450 nm": 70, "550 nm": 69, "633 nm": 68, "650 nm": 67}, "permittivity_at_633_nm": {"ε1": -11, "ε2": 35}, "interband_ε2": {"0.5 eV": 50, "0.75 eV": 47, "1 eV": 42, "1.25 eV": 36, "1.5 eV": 40, "2 eV": 33, "3 eV": 13, "5 eV": 5.6}, "plasmonic_quality_−ε1/ε2_at_633_nm": 0.33, "colour_CIELAB": {"L*": 87, "a*": -1, "b*": 0, "C*": 1}, "sunlight_absorbed_by_an_opaque_piece_percent": 32, "daylight_through_a_10_nm_film_percent": 13, "width_of_hyperbolic_range_eV": 0.0, "absorption_of_a_small_sphere_in_water_um2_per_um3": {"400 to 700 nm": 11, "700 to 1350 nm": 3.6}, "mean_interband_ε2_from_800_to_2500_nm": 43}, "structure": {"cell": {"a": 4.059, "b": 7.093, "c": 9.868}, "sites": [["Sr", "2a", 0, 0, 0], ["Cu", "4j", 0.5, 0, 0.2592], ["Ga", "2d", 0.5, 0, 0.5], ["Ga", "8l", 0, 0.1895, 0.3491]], "relaxed_in": "r²SCAN", "starting_structure": "a calculated one from the Open Quantum Materials Database"}, "ground_state": {"method": "r²SCAN", "program": "dft", "energy_above_hull_meV_per_atom": 43, "magnetic_order": "none"}, "notes_on_the_results": {"notes": ["The free electrons' plasma energy is 5.52 eV (6.4 along a, 4.8 along b and 5.2 along c). The plasmon is given for light polarised along a, where the crystal conducts best. With the transitions between bands, the lowest plasmon lies at 13.46 eV, where that polarisation's ε₁ rises through zero and ε₂, with the free electrons' part, is 0.32.", "For light polarised along a, the ε₂ of the transitions between bands is already over 1 at 0.3 eV, the lowest energy that is looked at, so no onset is given. A clear window, in which it stays under 1 just above the plasmon, is looked for only where the plasmon lies under 5 eV.", "At 633 nm, by axis, ε is −17 + 36i along a, 1.5 + 33i along b and −19 + 34i along c. Depending on the polarisation, it reflects 71% along a, 61% along b and 72% along c, a contrast of 12 points by the unrounded values.", "The absorption of a small sphere of it in water has no strong, clear peak between 0.5 and 5 eV, but rises to 83 μm² per μm³ by 5 eV. The sphere's plasmon needs ε₁ near −3.5 and a small ε₂.", "From 0.93 eV to 2.03 eV, ε₁ is negative for one polarisation and positive for another. But to count as hyperbolic it has to be larger in size than ε₂ in both, and no such range is 0.05 eV wide. Within that stretch it comes nearest at 1.31 eV, where ε is −11 + 28i along a, 11 + 29i along b and −5.5 + 58i along c."]}, "run_times": {"this_property": ["r²SCAN single point with independent-particle optics (8 atoms, 432 k-points, 216-point k-mesh for the optics, 106 bands, k·p interpolation between the k-points): 84 s on 4 vCPUs (AMD EPYC)."]}}